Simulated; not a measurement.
{"formula": "Mg2Ag2Au3", "space_group": "C2/m", "property": "orbital make-up of the electronic states", "method": {"name": "r²SCAN, with Löwdin's projections of the states", "program": "our DFT code", "known_error": "In our tests on 61 crystals, our DFT code and VASP agreed within 0.05 eV on a centre and 1 point on a share nine times in ten, but another choice of orbitals often changes a share by 10 to 60% of itself, and typically moves a centre by 0.1 eV, or by 0.3 for an early metal's d and 0.7 for a metal's p."}, "notes": ["Our DFT code projects the states on free atoms' orbitals, made orthogonal by Löwdin's method, and our own script averages over energy, so counts and shares are approximate.", "A shell's centre is the mean energy of the middle 80% of its filled states, over all its element's atoms, and its marks are the means around their 10% and 90% points. Its count includes its share of the bonds, so a formally empty shell has one too.", "Energies are from the Fermi level, and states are counted down to −12 eV. A shell may have gaps between its marks, so its centre is a mean and needn't be a level. Weight in a distant band can pull a mark far out, and the centre too.", "Densities of states are of both spins, and are converged to about 5%, except beside narrow peaks and in dips. Those at the Fermi level are averaged over about 0.1 eV, so beside a steep edge they take in its tail.", "These states are calculated without spin–orbit coupling, which would split Au 5d."], "caution": "Some of these results are doubtful; see the notes after them.", "structure": {"cell": {"a": 9.184, "b": 4.09, "c": 6.575, "beta": 97.85}, "sites": [["Mg", "4i", 0.4234, 0, 0.2629], ["Ag", "4i", 0.1392, 0, 0.4286], ["Au", "2a", 0, 0, 0], ["Au", "4i", 0.2831, 0, 0.8461]], "relaxed_in": "r²SCAN", "starting_structure": "a calculated one from the Alexandria database"}, "values": {"filled_shells": {"Ag 4d": {"electrons_per_atom": 9.9, "centre_eV": -5.03, "lower_mark_eV": -6.2, "upper_mark_eV": -3.6}, "Au 5d": {"electrons_per_atom": 9.8, "centre_eV": -4.76, "lower_mark_eV": -6.4, "upper_mark_eV": -3.1}}, "states_at_the_fermi_level_per_eV_per_atom": 0.24, "mean_states_per_eV_per_atom_in_ranges_from_the_fermi_level": {"−1.5 to 0 eV": 0.27, "−0.3 to 0 eV": 0.25, "0 to 0.3 eV": 0.23, "0 to 1.5 eV": 0.26}, "shares_at_the_fermi_level_percent": {"Au 5d": 9, "Ag 4d": 4, "the rest": 88}, "states_at_the_fermi_level_per_eV_per_atom_of_its_element": {"Ag 4d": 0.03, "Au 5d": 0.049}}, "ground_state": {"method": "r²SCAN", "program": "our DFT code", "energy_above_hull_meV_per_atom": 52, "magnetic_order": "none"}, "notes_on_the_results": {"notes": ["Within 1.5 eV of the Fermi level the density of states, per eV and atom and averaged over about 0.1 eV, is highest (0.28) at −1.45 eV. Within 1.5 eV of the Fermi level it is lowest (0.23) at +0.15 eV.", "The rest of the states lies in shells that aren't named, such as most elements' outer s, or in no orbital, as between the atoms. At the Fermi level it is so large that the named shells are a poor description. Most metals' empty p shells aren't projected on, so their neighbours' counts and shares take in part of that weight."]}, "run_times": {"this_property": ["Our DFT code, r²SCAN single point with density of states (7 atoms, 600 k-points, 3,240-point k-mesh for the density of states): 28 s on 16 vCPUs (AMD EPYC)."]}}